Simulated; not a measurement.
{"formula": "C4H4BrN2O3Rb", "space_group": "P2_1/c", "property": "refractive index and optical absorption", "method": {"name": "r²SCAN+rVV10 by independent particles, moved to HSE06's gap, without excitons, local fields, phonons or spin–orbit coupling", "program": "dft", "known_error": "In our tests on 54 crystals with direct gaps over 1.2 eV, it missed the refractive index measured below the gap by 3% on average, while Abbe numbers were about a quarter too high, and absorption near the edge was often only half the measured."}, "notes": ["Local fields, which are strong in a molecule or a molecular ion, would lower the index most along its bonds, and can halve the birefringence, though they hardly changed a carbonate's.", "Coordinates of k are in the reciprocal axes of the conventional cell.", "The remaining notes are on the crystal's structure and ground state.", "The gap in r²SCAN+rVV10 is typically 20 to 30% too narrow, by our tests."], "caution": "Some of these results are doubtful; see the notes after them.", "values": {"refractive_index_at_long_wavelengths": 1.68, "electronic_permittivity": 2.83, "refractive_index_at_589_nm": 1.71, "refractive_index_at_589_nm_by_polarisation": {"at 64° from c": 1.56, "at 23° from a": 1.76, "along b": 1.8}, "birefringence_at_long_wavelengths": 0.215, "birefringence_at_589_nm": 0.23, "abbe_number": 35, "onset_of_direct_absorption_at_1_per_μm_eV": 4.48, "onset_above_band_gap_eV": 0.06, "onset_of_direct_absorption_at_10_per_μm_eV": 4.98, "direct_absorption_at_589_nm_per_μm": 0, "efficiency_of_an_ideal_solar_cell_0.5_μm_thick_by_direct_absorption_percent": 0.0}, "structure": {"cell": {"a": 8.805, "b": 8.785, "c": 13.134, "beta": 130.74}, "sites": [["Rb", "4e", 0.1536, 0.1094, 0.3722], ["C", "4e", 0.2254, 0.6398, 0.6629], ["C", "4e", 0.3313, 0.5108, 0.5541], ["C", "4e", 0.34, 0.7231, 0.1792], ["C", "4e", 0.3979, 0.7174, 0.0946], ["O", "4e", 0.1326, 0.634, 0.7023], ["O", "4e", 0.3535, 0.1094, 0.0171], ["O", "4e", 0.4578, 0.6022, 0.0789], ["N", "4e", 0.2416, 0.5138, 0.6084], ["N", "4e", 0.3923, 0.6466, 0.5407], ["H", "4e", 0.1892, 0.0897, 0.1125], ["H", "4e", 0.2645, 0.6179, 0.1681], ["H", "4e", 0.4826, 0.7282, 0.2837], ["H", "4e", 0.4675, 0.6395, 0.5054], ["Br", "4e", 0.1207, 0.1736, 0.6366]], "relaxed_in": "r²SCAN+rVV10", "starting_structure": "a measured one from the Crystallography Open Database"}, "ground_state": {"method": "r²SCAN+rVV10", "program": "dft", "energy_above_hull_meV_per_atom": 83, "magnetic_order": "none"}, "notes_on_the_results": {"notes": ["Every transition is moved up by 0.87 eV, which makes the least direct gap 4.42 eV, as in HSE06. That is also its band gap, to within 0.02 eV.", "The transition across r²SCAN+rVV10's least direct gap, at the zone-boundary point k = (0.5, 0, 0), is weak: its Kane energy 2|p|²/m is 0.03 eV, as a mean over polarisations. The first transition at that point whose mean Kane energy is 1 eV or more lies 1.76 eV higher.", "Some polarisation reaches 1 per μm at 4.45 eV, and at 4.72 eV all of them do, a spread of 0.26 eV. The first polarisation lies along b and the last at 7° from c, 90° apart.", "Up to 11 eV, the mean ε₂, smoothed by 0.1 eV, has peaks of 0.62 at 4.9 eV, 4.2 at 6.5 eV, 2.7 at 7.4 eV and 3.1 at 9.0 eV.", "Spin–orbit coupling, which is left out, narrows the band gap by 0.08 eV, and may move the onsets by as much.", "The onsets share the error of HSE06's gap. In our tests on crystals other than halides to which it gave 4 to 6 eV, HSE06 missed 14 measured band gaps by 0.4 eV on average, nearly always too narrow, and 28 edges of absorption by as much, either way."]}, "run_times": {"this_property": ["HSE06 single point with band energies (60 atoms, 8 k-points, bands at 6 k-points): 30 s on 32 vCPUs (AMD EPYC).", "r²SCAN+rVV10 single point with independent-particle optics (60 atoms, 36 k-points, 18-point k-mesh for the optics, 297 bands, k·p interpolation between the k-points): 66 s on 16 vCPUs (AMD EPYC).", "r²SCAN+rVV10 single point with independent-particle optics (60 atoms, 36 k-points, 1 k-point for the optics, 99 empty bands): 42 s on 16 vCPUs (AMD EPYC).", "Together these used 45 vCPU-minutes."]}}